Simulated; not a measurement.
{"formula": "C8H16CuN6O7", "space_group": "P-1", "property": "electric field gradients and quadrupole couplings", "method": {"name": "r²SCAN+rVV10", "program": "dft", "known_error": "In our tests on 74 crystals, none a known magnet or with a U, 83 quadrupole couplings lay typically 10% from the measured ones, but small ones can be far off, and in four salts with nearly degenerate d orbitals Fe's Mössbauer splittings were mostly 1.6 to 3 times too large."}, "notes": ["The gradients are for atoms at rest. Vzz is the tensor's principal value of largest size. A coupling is the size of eQVzz/h, for the isotope's tabulated quadrupole moment Q (Stone, IAEA, INDC(NDS)-0833, 2021). A site's number counts its element's sites in the structure's order.", "The gradients are those of the magnetic state, whose order, uneven filling of the orbitals or slight distortion can give a site a gradient or an asymmetry that the structure's symmetry forbids. Where it makes a site's atoms differ, the largest is given. An NQR line leaves out the hyperfine field of that order, which would split it.", "Our tests had no ²H, and no ¹⁴N in a molecule. Where water or a CH₃, NH₃ or NH₄ group turns, a measured coupling is an average, and can be far smaller.", "The remaining notes are on the crystal's structure and ground state.", "r²SCAN binds monovalent Cu in oxides too weakly against divalent Cu and the metal, by about 0.1 eV for each Cu atom in our test against measurement. So it makes Cu₂O unstable against CuO and Cu, though the real one is stable.", "Without a U, the gap in r²SCAN+rVV10 of a compound with moments on an open d shell can be several times too narrow.", "r²SCAN+rVV10 can choose the wrong magnetic order, or give one to a crystal that really has none."], "caution": "Some of these results are doubtful; see the notes after them.", "structure": {"cell": {"a": 8.96, "b": 8.96, "c": 10.092, "alpha": 62.18, "beta": 73.8, "gamma": 82.09}, "sites": [["Cu", "2i", 0.0803, 0.2317, 0.0693], ["C", "2i", 0.0499, 0.1472, 0.8468], ["C", "2i", 0.0537, 0.6804, 0.5483], ["C", "2i", 0.0933, 0.7442, 0.1258], ["C", "2i", 0.1361, 0.5837, 0.7613], ["C", "2i", 0.1621, 0.5722, 0.6224], ["C", "2i", 0.3862, 0.2279, 0.1329], ["C", "2i", 0.4639, 0.9639, 0.1983], ["C", "2i", 0.4854, 0.8777, 0.8393], ["O", "2i", 0.0626, 0.0889, 0.755], ["O", "2i", 0.1019, 0.7039, 0.0185], ["O", "2i", 0.1459, 0.1244, 0.928], ["O", "2i", 0.1885, 0.7047, 0.2053], ["O", "2i", 0.2597, 0.0189, 0.5243], ["O", "2i", 0.4592, 0.5267, 0.2173], ["O", "2i", 0.5009, 0.7754, 0.5488], ["N", "2i", 0.0188, 0.692, 0.7708], ["N", "2i", 0.03, 0.2515, 0.361], ["N", "2i", 0.2066, 0.4913, 0.8821], ["N", "2i", 0.2641, 0.1427, 0.1521], ["N", "2i", 0.3144, 0.9807, 0.1919], ["N", "2i", 0.4602, 0.1896, 0.7525], ["H", "2i", 0.0323, 0.7152, 0.4375], ["H", "2i", 0.1168, 0.1636, 0.383], ["H", "2i", 0.1992, 0.0119, 0.6236], ["H", "2i", 0.1963, 0.5513, 0.9489], ["H", "2i", 0.2489, 0.4971, 0.5817], ["H", "2i", 0.2438, 0.8895, 0.2089], ["H", "2i", 0.3208, 0.4653, 0.8461], ["H", "2i", 0.3238, 0.9164, 0.5452], ["H", "2i", 0.3444, 0.1741, 0.8055], ["H", "2i", 0.3537, 0.5699, 0.2123], ["H", "2i", 0.377, 0.3612, 0.1007], ["H", "2i", 0.3713, 0.8457, 0.8451], ["H", "2i", 0.4139, 0.1519, 0.4715], ["H", "2i", 0.4551, 0.4166, 0.3086], ["H", "2i", 0.4842, 0.2303, 0.5492], ["H", "2i", 0.4956, 0.7178, 0.2373]], "relaxed_in": "r²SCAN+rVV10", "starting_structure": "a measured one from the Crystallography Open Database"}, "values": {"sites": {"Cu": {"Vzz_1e21_V_per_m2": -13.0, "asymmetry": 0.18, "Vzz_axis": "at 89° to its shortest bond (to N)", "isotope": "63Cu", "quadrupole_coupling_size_MHz": 69.3, "highest_NQR_line_MHz": 34.8}, "C1": {"Vzz_1e21_V_per_m2": 3.66, "asymmetry": 0.41}, "C2": {"Vzz_1e21_V_per_m2": -2.97, "asymmetry": 0.44}, "C3": {"Vzz_1e21_V_per_m2": 3.74, "asymmetry": 0.4}, "C4": {"Vzz_1e21_V_per_m2": -1.75, "asymmetry": 0.6}, "C5": {"Vzz_1e21_V_per_m2": -0.54, "asymmetry": 0.87}, "C6": {"Vzz_1e21_V_per_m2": -2.34, "asymmetry": 0.72}, "C7": {"Vzz_1e21_V_per_m2": -2.19, "asymmetry": 0.21}, "C8": {"Vzz_1e21_V_per_m2": -0.63, "asymmetry": 0.75}, "O1": {"Vzz_1e21_V_per_m2": -13.9, "asymmetry": 0.24, "isotope": "17O", "quadrupole_coupling_size_MHz": 8.6, "highest_NQR_line_MHz": 2.55}, "O2": {"Vzz_1e21_V_per_m2": 9.6, "asymmetry": 0.87, "isotope": "17O", "quadrupole_coupling_size_MHz": 5.94, "highest_NQR_line_MHz": 1.61}, "O3": {"Vzz_1e21_V_per_m2": 9.44, "asymmetry": 0.91, "isotope": "17O", "quadrupole_coupling_size_MHz": 5.85, "highest_NQR_line_MHz": 1.57}, "O4": {"Vzz_1e21_V_per_m2": -12.9, "asymmetry": 0.36, "isotope": "17O", "quadrupole_coupling_size_MHz": 7.98, "highest_NQR_line_MHz": 2.34}, "O5": {"Vzz_1e21_V_per_m2": -13.1, "asymmetry": 0.86, "isotope": "17O", "quadrupole_coupling_size_MHz": 8.1, "highest_NQR_line_MHz": 2.19}, "O6": {"Vzz_1e21_V_per_m2": -12.7, "asymmetry": 0.89, "isotope": "17O", "quadrupole_coupling_size_MHz": 7.84, "highest_NQR_line_MHz": 2.11}, "O7": {"Vzz_1e21_V_per_m2": -11.4, "asymmetry": 0.94, "isotope": "17O", "quadrupole_coupling_size_MHz": 7.06, "highest_NQR_line_MHz": 1.89}, "N1": {"Vzz_1e21_V_per_m2": 8.2, "asymmetry": 0.11, "isotope": "14N", "quadrupole_coupling_size_MHz": 4.05, "highest_NQR_line_MHz": 3.15}, "N2": {"Vzz_1e21_V_per_m2": -6.96, "asymmetry": 0.94, "isotope": "14N", "quadrupole_coupling_size_MHz": 3.44, "highest_NQR_line_MHz": 3.39}, "N3": {"Vzz_1e21_V_per_m2": -7.01, "asymmetry": 0.53, "isotope": "14N", "quadrupole_coupling_size_MHz": 3.46, "highest_NQR_line_MHz": 3.06}, "N4": {"Vzz_1e21_V_per_m2": 8.25, "asymmetry": 0.15, "isotope": "14N", "quadrupole_coupling_size_MHz": 4.08, "highest_NQR_line_MHz": 3.21}, "N5": {"Vzz_1e21_V_per_m2": -7.66, "asymmetry": 0.79, "isotope": "14N", "quadrupole_coupling_size_MHz": 3.79, "highest_NQR_line_MHz": 3.59}, "N6": {"Vzz_1e21_V_per_m2": -7.42, "asymmetry": 0.52, "isotope": "14N", "quadrupole_coupling_size_MHz": 3.67, "highest_NQR_line_MHz": 3.23}, "H1": {"Vzz_1e21_V_per_m2": 2.81, "asymmetry": 0.06, "isotope": "2H", "quadrupole_coupling_size_MHz": 0.194, "highest_NQR_line_MHz": 0.148}, "H2": {"Vzz_1e21_V_per_m2": 3.15, "asymmetry": 0.17, "isotope": "2H", "quadrupole_coupling_size_MHz": 0.218, "highest_NQR_line_MHz": 0.173}, "H3": {"Vzz_1e21_V_per_m2": 3.72, "asymmetry": 0.11, "isotope": "2H", "quadrupole_coupling_size_MHz": 0.257, "highest_NQR_line_MHz": 0.199}, "H4": {"Vzz_1e21_V_per_m2": 3.14, "asymmetry": 0.16, "isotope": "2H", "quadrupole_coupling_size_MHz": 0.217, "highest_NQR_line_MHz": 0.172}, "H5": {"Vzz_1e21_V_per_m2": 3.02, "asymmetry": 0.08, "isotope": "2H", "quadrupole_coupling_size_MHz": 0.209, "highest_NQR_line_MHz": 0.161}, "H6": {"Vzz_1e21_V_per_m2": 2.92, "asymmetry": 0.2, "isotope": "2H", "quadrupole_coupling_size_MHz": 0.202, "highest_NQR_line_MHz": 0.162}, "H7": {"Vzz_1e21_V_per_m2": 3.18, "asymmetry": 0.14, "isotope": "2H", "quadrupole_coupling_size_MHz": 0.22, "highest_NQR_line_MHz": 0.173}, "H8": {"Vzz_1e21_V_per_m2": 3.51, "asymmetry": 0.12, "isotope": "2H", "quadrupole_coupling_size_MHz": 0.242, "highest_NQR_line_MHz": 0.189}, "H9": {"Vzz_1e21_V_per_m2": 3.13, "asymmetry": 0.16, "isotope": "2H", "quadrupole_coupling_size_MHz": 0.216, "highest_NQR_line_MHz": 0.171}, "H10": {"Vzz_1e21_V_per_m2": 3.55, "asymmetry": 0.1, "isotope": "2H", "quadrupole_coupling_size_MHz": 0.245, "highest_NQR_line_MHz": 0.19}, "H11": {"Vzz_1e21_V_per_m2": 2.92, "asymmetry": 0.07, "isotope": "2H", "quadrupole_coupling_size_MHz": 0.202, "highest_NQR_line_MHz": 0.155}, "H12": {"Vzz_1e21_V_per_m2": 3.0, "asymmetry": 0.08, "isotope": "2H", "quadrupole_coupling_size_MHz": 0.207, "highest_NQR_line_MHz": 0.16}, "H13": {"Vzz_1e21_V_per_m2": 3.16, "asymmetry": 0.1, "isotope": "2H", "quadrupole_coupling_size_MHz": 0.218, "highest_NQR_line_MHz": 0.169}, "H14": {"Vzz_1e21_V_per_m2": 3.28, "asymmetry": 0.12, "isotope": "2H", "quadrupole_coupling_size_MHz": 0.227, "highest_NQR_line_MHz": 0.177}, "H15": {"Vzz_1e21_V_per_m2": 3.27, "asymmetry": 0.1, "isotope": "2H", "quadrupole_coupling_size_MHz": 0.226, "highest_NQR_line_MHz": 0.175}, "H16": {"Vzz_1e21_V_per_m2": 3.04, "asymmetry": 0.17, "isotope": "2H", "quadrupole_coupling_size_MHz": 0.21, "highest_NQR_line_MHz": 0.166}}}, "ground_state": {"method": "r²SCAN+rVV10", "program": "dft", "energy_above_hull_meV_per_atom": 167, "magnetic_order": "antiferromagnetic", "kind_of_order_is_decided_in_this_method": false}, "notes_on_the_results": {"notes": ["By Löwdin's projections, Cu's d orbitals hold 9.29 electrons, and dxy + dx²−y² − (dxz + dyz)/2 − dz² is −0.60, with z along the axis of Vzz. These counts move charge from anions to cations, so they compare only between sites with like neighbours, and to about 0.03 electron. A positive imbalance makes Vzz more positive, but uneven p orbitals, which aren't counted, often outweigh it.", "Where the asymmetry is near 1, Vzz's sign and axis say little.", "The remaining notes are on the crystal's structure and ground state.", "Its volume ends 7% smaller than in the measured structure from which it began. The calculation leaves out thermal and zero-point expansion.", "The magnetic order is undecided, since the lowest states are too close to rank with confidence.", "The gap depends on the order: in r²SCAN+rVV10 and on the same k-points, another state, with a net moment of 1.0 μB per formula unit, has a gap that is 0.08 eV narrower."]}, "run_times": {"this_property": ["r²SCAN+rVV10 single point with electric field gradients (76 atoms, 72 k-points, spin-polarised): 4.5 min on 16 vCPUs (Intel Xeon).", "r²SCAN+rVV10 single point (76 atoms, 72 k-points, spin-polarised): 3.6 min on 16 vCPUs (AMD EPYC).", "Together these used 2.2 vCPU-hours."]}}